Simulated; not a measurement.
{"formula": "K2CO3", "space_group": "C2/c", "property": "point defect", "of": {"defect": "Mn on K's site", "site_is_one_of": [["K", "4a", 0, 0, 0], ["K", "4e", 0, 0.3344, 0.25]]}, "method": {"name": "r²SCAN supercell at one k-point, searched from several starting structures in PBEsol, corrected for its size, and set against HSE06's band edges", "program": "VASP 6.6.1, with our DFT code for the band edges and the permittivity, and pydefect 0.10.1 for the correction", "known_error": "Twenty-nine levels of Ti to Cu, nearly all in tetrahedral semiconductors, were 0.2 eV from measured ones on average, but both in gaps of over 3.5 eV were 0.8 too high; formation energies were 0.5 eV off for Schottky and Frenkel pairs, nearly all in halides, and a like calculation of neutral oxygen vacancies was 0.8 eV off."}, "notes": ["Charges from +4 to −4 were calculated, in a supercell of 60 atoms whose images lie 9.5 Å apart. There, at one mean-value k-point, away from Γ, VASP relaxed 58 defect structures with PBEsol, and then, with r²SCAN, the best at each charge that the defect held. A relaxation stops, often at its first step in the second functional, once it is predicted to gain under 4 meV more in the first or 8 meV in the second, and that gain is counted. One that runs out of steps may have up to 50 meV left. The size correction (after Kumagai and Oba) uses a static permittivity of 5.9 to 7.9 by axis.", "Only the nearest neighbours are listed, so longer bonds may be left out.", "The remaining notes are on the crystal's structure and ground state.", "The gap in r²SCAN is typically 20 to 30% too narrow, by our tests."], "caution": "Some of these results are doubtful; see the notes after them.", "values": {"stable_charges": null, "transition_levels": null, "formation_energy_with_fermi_level_at_valence_band_top_eV": null, "formation_energy_with_fermi_level_in_mid_gap_eV": null}, "structure": {"cell": {"a": 5.592, "b": 10.033, "c": 6.752, "beta": 100.83}, "sites": [["K", "4a", 0, 0, 0], ["K", "4e", 0, 0.3344, 0.25], ["C", "4e", 0, 0.6681, 0.25], ["O", "4e", 0, 0.7969, 0.25], ["O", "8f", 0.1719, 0.3959, 0.6872]], "relaxed_in": "r²SCAN", "starting_structure": "a calculated one from the Materials Project"}, "ground_state": {"method": "r²SCAN", "program": "our DFT code", "energy_above_hull_meV_per_atom": 0, "magnetic_order": "none"}, "notes_on_the_results": {"notes": ["The band edges are HSE06's, by our DFT code, 5.8 eV apart. Aligned by the mean electrostatic potential, HSE06's valence-band top lies 0.89 eV below r²SCAN's, and its conduction-band bottom 0.31 eV above r²SCAN's, whose gap is 4.60 eV with the supercell's settings. Unless it is said below, a deep level stays put while those edges move, so its depth changes by that edge's shift.", "The defect's levels aren't settled, since at a charge of −3 and −4 the whole cell rearranged. Started from the same rearrangement, the perfect supercell gains nothing that matters in PBEsol, so the rearrangement is the defect's own, and reaches too far for this cell.", "The study goes on without counting those runs of the defect, so none of the numbers below is settled. As the Fermi level rises through the gap, the defect's charge goes from +2 to +1, then 0, then −1, then −3. (+2/+1) lies 0.67 eV above the valence-band top and 5.13 eV below the conduction-band bottom. (+1/0) lies 4.67 eV above the valence-band top and 1.12 eV below the conduction-band bottom. (0/−1) lies 4.86 eV above the valence-band top and 0.94 eV below the conduction-band bottom. (−1/−3) lies 5.24 eV above the valence-band top and 0.56 eV below the conduction-band bottom. It takes more than one electron at once (negative U), and there the charge −2 lies 0.46 eV higher.", "At a charge of +2, with four unpaired electrons and 95% of the atoms' spin on one Mn, it has 5 O at 1.94 to 2.19 Å, where K had 6 O at 2.63 to 2.73 Å (of which 1 O is now 2.97 Å away), and lies 0.3 Å off the site, and 3 O atoms have moved 0.7 to 0.9 Å towards the defect's site. At a charge of +1, with five unpaired electrons and 96% of the atoms' spin on one Mn, it has 5 O at 2.11 to 2.29 Å, where K had 6 O at 2.63 to 2.73 Å (of which 1 O is now 3.02 Å away), and lies 0.4 Å off the site, and 2 O atoms have moved 0.6 to 0.7 Å towards the defect's site. At a charge of 0, with four unpaired electrons and 94% of the atoms' spin on one Mn, it has 3 O at 1.94 to 2.11 Å and 1 C at 2.23 Å, where K had 6 O at 2.63 to 2.73 Å (of which 3 O are now 3.40 to 3.99 Å away), and lies 1.3 Å off the site. At a charge of −1, with three unpaired electrons and 91% of the atoms' spin on one Mn, it has 2 O at 1.90 Å and 1 C at 2.04 Å, where K had 6 O at 2.63 to 2.73 Å (of which 4 O are now 3.23 to 4.68 Å away), and lies 1.7 Å off the site, and one O atom has moved 1.2 Å away from the defect's site. At a charge of −3, with five unpaired electrons and 96% of the atoms' spin on one Mn, it has 1 O at 1.80 Å, where K had 6 O at 2.63 to 2.73 Å (of which 5 O are now 3.28 to 4.16 Å away), and lies 0.4 Å off the site, and one O atom has moved 2.1 Å away from the defect's site.", "Formation energy, not settled: 1.14 eV with the Fermi level in mid-gap (−2.43 eV at the valence-band top and 0.86 eV at the conduction-band bottom), under the conditions of growth that favour the defect most, with chemical potentials, counted from the elements at 0 K, of −1.65 eV for Mn and −2.13 eV for K, in equilibrium with elemental C, solid Mn₃O₄ and solid K₂Mn(CO₃)₂ from OQMD. Where the energy is below zero, the defect would form until it had moved the Fermi level.", "At a charge of 0 the defect can capture a hole from the valence-band top, which frees 4.67 eV. Its luminescence isn't settled, since its levels aren't, so these numbers are only for information. The atoms then move, by 15.8 amu^½ Å in mass-weighted distance, and give 2.85 eV to phonons, so the emission peaks at 1.82 eV. Of that relaxation, 0.57 eV is the correction for the cell's size, mostly for the ions' polarisation beyond it. The motion and its forces are only those within the cell. By the forces that set off that motion, the phonons' mean energy is 63 meV, and so the Huang–Rhys factor is 45. That makes the band 1.00 eV wide at half its height in the cold, and 1.09 eV at 300 K. The two states' parabolas cross 0.29 eV up, which is the classical barrier to capture without light. Any error in HSE06's gap passes into these energies.", "At a charge of +4, +3, +2, −1, −3 and −4 at least one starting structure didn't settle, or rearranged the whole cell, and is left out. It didn't settle on every site, so a lower one may have been missed. Where Mn has a partly filled d or f shell, its levels are less sure, since r²SCAN misplaces such a shell.", "These further numbers aren't settled. States at a charge of −3 and −4 aren't counted, since the whole cell rearranged. If they are counted, then by r²SCAN's own states, at +3, +2, +1, 0, −1, −2, −3 and −4, the uncounted state at a charge of −3 misses being stable by 1.75 eV, and the uncounted state at a charge of −4 misses being stable by 1.52 eV.", "Another form of this crystal is 2 meV per atom lower, so this one may be unstable to a distortion that this supercell can't hold."]}, "run_times": {"this_property": ["Our DFT code, r²SCAN single point (12 atoms, 48 k-points): 5 s on 4 vCPUs (AMD EPYC).", "Our DFT code, HSE06 single point with band energies (12 atoms, 30 k-points, bands at 1 k-point): 27 s on 16 vCPUs (AMD EPYC).", "Our DFT code, r²SCAN single point with band energies (12 atoms, 108 k-points, bands at 4 k-points): 6 s on 4 vCPUs (AMD EPYC).", "Our DFT code, r²SCAN DFPT Γ-point phonons, permittivity and Born charges with their ground state (12 atoms, 48 k-points, further k-points of its own for the field's response): 20 s on 16 vCPUs (AMD EPYC).", "pydefect, finite-size charge corrections, 59 runs: 2 to 3 s each on 4 vCPUs, summing to 2.2 min.", "Its runs, timed or not, include those on the perfect crystal, and any on an element, but not those behind its hull of competing phases."]}}